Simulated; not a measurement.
{"formula": "Y2AuAs", "space_group": "Cmcm", "property": "optical response and colour of a metal", "method": {"name": "r²SCAN", "program": "dft", "known_error": "In our tests on 21 metals, its reflectance near 633 nm missed the measured one by 4 percentage points in the median, but by 19 to 28 in copper, TiN and AuAl₂, and in an earlier test by 38 in VN."}, "notes": ["The spectrum is that of independent particles, without local fields or spin–orbit coupling. The free electrons' damping isn't calculated, but taken as 0.1 eV. The transitions between bands are smeared by 0.1 eV, and their lifetimes, which would smooth peaks and dips, are left out.", "A reflectance is a flat surface's at normal incidence, and the colour is that of its mirror reflection in daylight. They and ε are means over polarisations. The film is free-standing and has that mean ε, and the sunlight is AM1.5G. The sphere is far smaller than the wavelength, and a value for a range is a mean over photon energy. The dip is the lowest clear local minimum from 390 to 750 nm, and its place is only rough.", "r²SCAN puts the filled d bands of Au too high, so any transitions from them begin too low, in a true metal by some tenths of an eV.", "The lowest plasmon is taken as the first energy at which ε₁ rises through zero with an ε₂ under 2, or under 5 if that zero is sharp. The strongest peak of energy loss can lie far higher. Over 8 eV ε₁ often grazes zero, so the plasmon can be many eV wide, and another zero could have counted. Its energy hasn't been tested against measurement."], "structure": {"cell": {"a": 4.01, "b": 23.508, "c": 4.17}, "sites": [["Y", "4c", 0, 0.0695, 0.25], ["Y", "4c", 0, 0.3125, 0.25], ["Au", "4c", 0, 0.4555, 0.25], ["As", "4c", 0, 0.1896, 0.25]], "relaxed_in": "r²SCAN", "starting_structure": "a calculated one from the Alexandria database"}, "values": {"unscreened_plasma_energy_of_free_electrons_eV": 3.0, "least_unscreened_plasma_energy_over_polarisations_eV": 1.07, "polarisation_of_plasmon_and_onset": "along a", "lowest_plasmon_eV": 13.93, "interband_onset_eV": null, "reflectance_percent": {"450 nm": 40, "550 nm": 40, "633 nm": 35, "650 nm": 35}, "permittivity_at_633_nm": {"ε1": 6.6, "ε2": 8.8}, "dip_in_reflectance": {"wavelength_nm": 620, "reflectance_percent": 35}, "interband_ε2": {"0.5 eV": 31, "0.75 eV": 17, "1 eV": 9.1, "1.25 eV": 8.7, "1.5 eV": 9.9, "2 eV": 8.8, "3 eV": 9.4, "5 eV": 7.7}, "colour_CIELAB": {"L*": 68, "a*": -4, "b*": -2, "C*": 4}, "sunlight_absorbed_by_an_opaque_piece_percent": 56, "daylight_through_a_10_nm_film_percent": 36, "width_of_hyperbolic_range_eV": 0.13, "absorption_of_a_small_sphere_in_water_um2_per_um3": {"400 to 700 nm": 17, "700 to 1350 nm": 9.0}, "mean_interband_ε2_from_800_to_2500_nm": 13}, "ground_state": {"method": "r²SCAN", "program": "dft", "energy_above_hull_meV_per_atom": 52, "magnetic_order": "none"}, "notes_on_the_results": {"notes": ["The free electrons' plasma energy is 3.00 eV (3.9 along a, 1.1 along b and 3.3 along c). The plasmon is given for light polarised along a, where the crystal conducts best. That polarisation's ε₁ first rises through zero at 1.80 eV, but with an ε₂ of 6.7 that is too damped to count as a plasmon. The lowest zero that is sharp, or has little loss, is the plasmon at 13.93 eV.", "Up to 8 eV, the mean ε₂ of the transitions between bands has local peaks of 12 at 2.3 eV and 9.4 at 4.4 eV. For light polarised along a, the ε₂ of the transitions between bands is already over 1 at 0.3 eV, the lowest energy that is looked at, so no onset is given. A clear window, in which it stays under 1 just above the plasmon, is looked for only where the plasmon lies under 5 eV.", "At 633 nm, by axis, ε is 2.4 + 6.1i along a, 13 + 9.9i along b and 4.4 + 10i along c. Depending on the polarisation, it reflects 28% along a, 39% along b and 37% along c, a contrast of 10 points by the unrounded values.", "Between 0.5 and 5 eV, a small sphere of it in water absorbs with its most prominent peak at 1.80 eV, where its cross-section for each volume is 13 μm² per μm³ and ε is 0.03 + 6.7i for the polarisation that absorbs most. By 5 eV that cross-section has risen further, to 53. The sphere's plasmon needs ε₁ near −3.5 and a small ε₂.", "From 0.93 eV to 1.06 eV the crystal is hyperbolic: ε₁ is negative for one polarisation and positive for another, and in both larger in size than ε₂. The loss matters least at 0.97 eV, where ε is −17 + 14i along a, 7.9 + 6.6i along b and −6.2 + 10i along c. Its lower end is set by the positive ε₁, and just beyond it ε is 6.6 + 6.7i along b. Its upper end is set by the negative ε₁, and just beyond it ε is −12 + 12i along a."]}, "run_times": {"this_property": ["r²SCAN single point with independent-particle optics (8 atoms, 432 k-points, 133 bands, k·p interpolation between the k-points): 2.1 min on 4 vCPUs (AMD EPYC)."]}}